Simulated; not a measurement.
{"step": "the S vacancy + H₂ → 2 H on its cations", "site": "a vacancy of S", "place": "1.5 Å into the monolayer MoS₂ from interface 1, monolayer MoS₂ under amorphous HfO₂", "stack": "amorphous HfO₂ on monolayer MoS₂", "series": ["the reactions of one S vacancy (at S7, a vacancy of S) in a stack of amorphous HfO₂ on monolayer MoS₂, by the reagent", "the S vacancy + H₂ → 2 H on its cations, at the vacancy that S7 leaves in a stack of amorphous HfO₂ on monolayer MoS₂, and in stacks of the same bonding, by the sheet's metal"], "model": "The clean cell has 198 atoms and is 12.7 × 11.0 Å in the plane. It repeats 6 Å of monolayer MoS₂ and 13 Å of amorphous HfO₂, with no vacuum. The periodic stack alternates unstrained monolayer MoS₂ with amorphous HfO₂, whose outermost O atoms are 11 Å apart, across van der Waals gaps. One S atom has a weak bond of 2.9 Å to an exposed Hf. The oxide's faces have 2.9 hydroxyl groups per nm². The oxide was melted and quenched alone, between flat walls, on the learned potential NEP89, and then annealed on the learned potential PET-MAD, while a restraint kept the film from polarising along the normal. This one was chosen from 8 that r²SCAN+rVV10 relaxed, by their energies, gaps, built-in fields and odd coordinations. r²SCAN+rVV10 aged it by keeping whichever of 252 local disturbances lowered it without ordering the glass further, and relaxed its atoms and its period. It is one model of many possible local structures.", "method": "Plane-wave PAW DFT in our DFT code, with waves that fade out about a cutoff of 510 eV and end at 561, the one k-point (¼, ¼, ¼) and 0.01 eV of Gaussian smearing. A model of springs sketched routes for this step, with its possible partners and the sides from which they meet. A learned potential followed those, and proposed 2 routes. The meta-GGA r²SCAN took a single point at each one's top, and relaxed the ends of each, with all atoms free in a fixed lattice. It ran a climbing-image nudged elastic band of five inner images on 2 of them, and the one with about the lowest top is given, with a preference for the named bonds and for low ends. The screened hybrid HSE06 then relaxed that route's ends and band again. The values in the double range-separated hybrid HISS are single points on HSE06's structures. The values in the GGA RPBE are single points on r²SCAN's structures. In this stack r²SCAN has rVV10 and HSE06 has D3(BJ), and the others have no dispersion. The periodic images of each stage's fitted dipole are removed by this study's own model of layered dielectrics. In the model that corrects for periodic images, the sheet has its bulk crystal's permittivities over one layer's spacing, and a further 0.6 Å of vacuum, with smoothed edges, parts it from the insulator on each side. That width was fitted to the far atoms' potentials in 58 charged states of such stacks with glasses, and in five with h-BN. Every functional's start, top and end were solved with a search for lower electronic states. This is one step at one site of one model, and another mechanism can be lower. The energies have no vibrations, tunnelling or temperature.", "known_errors": "Against 10 measured activation energies of H₂'s reaction with dangling bonds and of the H's loss, with zero-point terms, HSE06 was 0.35 eV off on average (16% of their size). That missed our marks, but beat predicting no change between like cases. The others' mean misses were: HISS 0.36 eV (17%), r²SCAN 0.39 eV (18%). At the Si and Ge of a channel, its barriers counted from H₂ in the gas were on average 0.33 eV too low (21%), and its energies to free an H atom 0.48 eV too high (18%). Some of the measured barriers count from H₂ dissolved in the oxide, which could move that first error by 0.1 eV (6%) either way. Those are all in Si, SiGe, SiC or SiO₂, and no other material's, passivant's or step's energy was checked. In 162 cases drawn at random, a wider search from another seed found a top over 0.1 eV lower in r²SCAN for 11, by up to 1.05 eV (65% of its barrier). In 124 cases, VASP's r²SCAN barrier on the same structures differed by 0.01 eV on average (0.9%). A site alone was relaxed once from the clean stack's structure, with no search for lower forms. ", "notes": ["In HSE06, HISS and r²SCAN the top is lower with more unpaired spins than the path had, and has that state's energy, without a relaxation of its own.", "In HISS the start is lower with more unpaired spins than the path had, and has that state's energy, without a relaxation of its own."], "conventions": "The reaction energy is the end's less the start's. Each is this route's own local minimum, with the reactants or the products side by side, and their lowest form can lie well under it. Atoms keep their numbers in the clean stack, but for added ones and the site's own H, which follow those, and z runs across the layers. Each near atom is given in one periodic image, so a bond may cross the cell's edge. An IAO charge is an atom's charge in our DFT code's intrinsic atomic orbitals.", "bonds_in_HSE06": {"broken": ["H199–H200"], "formed": ["Mo6–H200", "Mo17–H200", "Mo20–H199"]}, "barrier_eV": {"HSE06": 0.32, "HISS": 0.14, "r²SCAN": 0.44, "RPBE": 0.39}, "reverse_barrier_eV": {"HSE06": 1.0, "HISS": 0.83, "r²SCAN": 0.87, "RPBE": 0.79}, "reaction_energy_eV": {"HSE06": -0.68, "HISS": -0.69, "r²SCAN": -0.43, "RPBE": -0.4}, "eV over the neutral site alone and H₂ in the gas": {"start": {"HSE06": 0.09, "HISS": 0.31, "r²SCAN": 0.14, "RPBE": 0.6}, "top": {"HSE06": 0.41, "HISS": 0.45, "r²SCAN": 0.57, "RPBE": 0.99}, "end": {"HSE06": -0.59, "HISS": -0.39, "r²SCAN": -0.29, "RPBE": 0.2}}, "agreement_of_the_functionals": {"spread_of_the_barrier": "0.30 eV, or 94% of HSE06's barrier", "all_give_the_reaction_energy_one_sign": true}, "paths": {"HSE06": {"distance_along_it_angstrom": [0.0, 0.78, 1.62, 2.44, 3.18, 3.99, 4.8], "uncorrected_energy_eV": [0.0, 0.07, 0.38, 0.05, -0.24, -0.67, -0.68], "lengths_angstrom": {"Mo6–H200": [3.34, 3.2, 2.89, 2.5, 2.01, 1.87, 1.87], "Mo17–H199": [3.73, 3.78, 3.56, 3.24, 3.01, 2.73, 2.7], "Mo17–H200": [3.02, 3.06, 2.84, 2.49, 1.96, 1.85, 1.85], "Mo20–H199": [3.58, 3.2, 2.42, 1.82, 1.7, 1.68, 1.68], "H199–H200": [0.74, 0.74, 0.77, 0.89, 1.39, 1.76, 1.76]}}, "r²SCAN": {"distance_along_it_angstrom": [0.0, 0.73, 1.6, 2.35, 3.08, 3.8, 4.48], "uncorrected_energy_eV": [0.0, 0.1, 0.45, 0.22, -0.05, -0.42, -0.43], "lengths_angstrom": {"Mo6–H200": [3.31, 3.13, 2.82, 2.48, 2.0, 1.87, 1.87], "Mo17–H199": [3.76, 3.74, 3.5, 3.22, 2.97, 2.72, 2.67], "Mo17–H200": [3.04, 3.04, 2.81, 2.47, 1.97, 1.85, 1.85], "Mo20–H199": [3.56, 3.14, 2.33, 1.84, 1.72, 1.69, 1.69], "H199–H200": [0.75, 0.74, 0.78, 0.89, 1.35, 1.7, 1.73]}}}, "hydrogen's_vibrations_in_r²SCAN": {"moving_atoms_with_all_others_held": ["H199", "H200"], "harmonic_modes_per_cm": {"start": [146, 245, 318, 408, 568, 4322], "top": ["561i", 420, 495, 581, 848, 3775], "end": [592, 643, 911, 1164, 1240, 1875], "H₂ in the gas": [4437]}, "zero_point_energy_to_add_eV": {"barrier": {"H": 0.007, "D": 0.005}, "top_over_H₂_in_the_gas": {"H": 0.1, "D": 0.07}, "reverse_barrier": {"H": -0.019, "D": -0.013}, "reaction_energy": {"H": 0.026, "D": 0.018}}}, "rates": {"about": "Estimates as (kT/h) exp(−barrier/kT), with any zero-point term above, and with no entropy or tunnelling. They are for atoms that already lie as at that end, so the supply of a reactant isn't in them. A barrier under 0.15 eV has none, nor has a path with no top between its ends, or an end that is held or that lies over a dip. The isotope ratio is from the harmonic partition functions of the modes above. An error of 0.1 eV is a factor of 18 at 125 °C, and of 6 at 400 °C.", "forward at 125 °C": {"log10_per_second": {"HSE06": 8.8, "r²SCAN": 7.3, "RPBE": 7.9}, "spread_in_decades": 1.5, "rate_over_that_with_D_for_every_moving_H": 1.5}, "forward at 400 °C": {"log10_per_second": {"HSE06": 10.7, "r²SCAN": 9.8, "RPBE": 10.2}, "spread_in_decades": 0.9, "rate_over_that_with_D_for_every_moving_H": 1.6}, "reverse at 125 °C": {"log10_per_second": {"HSE06": 0.5, "HISS": 2.7, "r²SCAN": 2.1, "RPBE": 3.2}, "spread_in_decades": 2.7, "rate_over_that_with_D_for_every_moving_H": 1.0}, "reverse at 400 °C": {"log10_per_second": {"HSE06": 5.8, "HISS": 7.1, "r²SCAN": 6.8, "RPBE": 7.4}, "spread_in_decades": 1.6, "rate_over_that_with_D_for_every_moving_H": 1.1}}, "electrons_in_HSE06": {"gap of monolayer MoS₂, eV": 2.12, "start": {"iao_charges": {"H199": 0.02, "H200": -0.06, "Mo20": 0.39, "Mo6": 0.39, "Mo17": 0.38}, "localised orbitals over the valence edge of monolayer MoS₂": [{"eV": -0.06, "spin": "both", "filling": 1.0, "largest_shares": {"Mo6": 0.09, "Mo17": 0.08, "Mo20": 0.07, "S8": 0.05}}, {"eV": 0.19, "spin": "both", "filling": 1.0, "largest_shares": {"Mo17": 0.1, "Mo6": 0.09, "Mo20": 0.09, "Mo26": 0.04}}, {"eV": 1.77, "spin": "both", "filling": 0.0, "largest_shares": {"Mo17": 0.26, "Mo20": 0.18, "Mo6": 0.12}}]}, "top": {"iao_charges": {"H199": 0.07, "H200": -0.04, "Mo20": 0.42, "Mo6": 0.38, "Mo17": 0.36}, "hirshfeld_spins": {"Mo17": -0.53, "Mo6": 0.51}, "localised orbitals over the valence edge of monolayer MoS₂": [{"eV": 0.31, "spin": "down", "filling": 1.0, "largest_shares": {"Mo17": 0.31, "Mo6": 0.06, "H200": 0.06}}, {"eV": 0.39, "spin": "up", "filling": 1.0, "largest_shares": {"Mo6": 0.29, "Mo17": 0.07, "H200": 0.06, "S27": 0.05}}, {"eV": 1.85, "spin": "up", "filling": 0.0, "largest_shares": {"Mo17": 0.17, "Mo20": 0.15, "Mo6": 0.13, "H200": 0.05}}]}, "end": {"iao_charges": {"H199": -0.1, "H200": -0.16, "Mo20": 0.35, "Mo6": 0.46, "Mo17": 0.45}, "localised orbitals over the valence edge of monolayer MoS₂": [{"eV": -0.31, "spin": "both", "filling": 1.0, "largest_shares": {"Mo20": 0.08, "Mo32": 0.06, "Mo9": 0.06, "Mo17": 0.06}}, {"eV": -0.21, "spin": "both", "filling": 1.0, "largest_shares": {"Mo20": 0.08, "Mo6": 0.07, "Mo9": 0.06, "Mo32": 0.04}}, {"eV": 1.71, "spin": "both", "filling": 0.0, "largest_shares": {"Mo6": 0.25, "Mo17": 0.23, "H200": 0.07, "Mo20": 0.05}}]}}, "ends_in_HSE06": {"start": [{"atom": "H199", "bonds_angstrom": {"H200": 0.745}}, {"atom": "H200", "bonds_angstrom": {"H199": 0.745}}, {"atom": "Mo20", "bonds_angstrom": {"S8": 2.356, "S11": 2.366, "S22": 2.371, "S21": 2.38, "S10": 2.383}}, {"atom": "Mo6", "bonds_angstrom": {"S8": 2.355, "S3": 2.369, "S28": 2.374, "S2": 2.376, "S27": 2.383}}, {"atom": "Mo17", "bonds_angstrom": {"S8": 2.359, "S40": 2.36, "S19": 2.378, "S18": 2.382, "S39": 2.391}}], "end": [{"atom": "H199", "bonds_angstrom": {"Mo20": 1.675}}, {"atom": "H200", "bonds_angstrom": {"Mo17": 1.848, "Mo6": 1.874}, "bond_angles_degrees": [109.5]}, {"atom": "Mo20", "bonds_angstrom": {"H199": 1.675, "S21": 2.377, "S10": 2.378, "S11": 2.38, "S22": 2.387, "S8": 2.401}}, {"atom": "Mo6", "bonds_angstrom": {"H200": 1.874, "S28": 2.356, "S8": 2.367, "S27": 2.368, "S2": 2.389, "S3": 2.415}}, {"atom": "Mo17", "bonds_angstrom": {"H200": 1.848, "S40": 2.342, "S8": 2.371, "S39": 2.372, "S18": 2.398, "S19": 2.43}}]}, "near_atoms_in_HSE06_angstrom": {"start": {"H200": [0.31, -0.22, 0.54], "H199": [0.24, 0.01, 1.24], "Mo20": [-0.03, 1.43, -2.03], "Mo17": [1.51, -1.24, -2.04], "S21": [1.52, 2.35, -0.48], "Mo6": [-1.58, -1.24, -2.02], "S10": [-1.56, 2.33, -0.44], "O160": [-2.05, 0.23, 2.23], "S18": [3.06, -0.34, -0.46], "S2": [-3.13, -0.36, -0.45], "O124": [0.62, -0.7, 3.32], "S8": [-0.05, -0.35, -3.57], "S39": [1.52, -3.03, -0.45], "S27": [-1.58, -3.03, -0.45], "O183": [0.8, 2.08, 2.8], "Hf69": [-1.46, -1.28, 3.33], "Mo32": [3.11, 1.47, -2.01], "Mo9": [-3.17, 1.46, -1.97], "Hf53": [2.06, 0.8, 3.67], "S22": [1.52, 2.4, -3.54], "S11": [-1.6, 2.4, -3.51], "Mo38": [-0.03, -3.97, -1.98], "S19": [3.13, -0.37, -3.55], "S3": [-3.19, -0.38, -3.52], "Mo35": [1.54, 4.23, -1.98], "Mo23": [-1.61, 4.22, -1.96], "S40": [1.56, -3.07, -3.52], "S28": [-1.62, -3.07, -3.54], "Mo29": [4.71, -1.26, -1.97], "Mo1": [-4.77, -1.28, -1.95], "Mo45": [3.13, -4.01, -1.98], "Mo26": [-3.18, -4.01, -1.98]}, "top, those over 0.1 Å from the start": {"H200": [0.0, 0.0, 0.0], "H199": [-0.16, 0.57, 0.49], "Mo20": [-0.05, 1.36, -1.8], "Mo17": [1.48, -1.38, -2.0], "S21": [1.57, 2.36, -0.37], "Mo6": [-1.59, -1.38, -1.98], "S10": [-1.67, 2.36, -0.35], "S18": [3.02, -0.44, -0.42], "S2": [-3.16, -0.47, -0.41], "S8": [-0.07, -0.38, -3.45], "S39": [1.48, -3.13, -0.4], "S27": [-1.59, -3.14, -0.4], "Mo32": [3.09, 1.4, -1.93], "Mo9": [-3.2, 1.39, -1.9], "S22": [1.45, 2.29, -3.41], "S11": [-1.58, 2.29, -3.38], "S40": [1.54, -3.17, -3.5]}, "end, those over 0.1 Å from the start": {"H200": [-0.16, -1.29, -0.86], "H199": [-0.18, 0.46, -0.69], "Mo20": [-0.17, 1.5, -2.0], "Mo17": [1.34, -1.4, -1.93], "S21": [1.4, 2.35, -0.43], "Mo6": [-1.7, -1.39, -1.93], "S10": [-1.72, 2.34, -0.41], "S18": [2.91, -0.42, -0.39], "S2": [-3.27, -0.45, -0.39], "O124": [0.68, -0.7, 3.24], "S8": [-0.18, -0.41, -3.46], "S39": [1.39, -3.2, -0.38], "S27": [-1.73, -3.2, -0.4], "Mo32": [2.98, 1.42, -1.93], "Mo9": [-3.32, 1.4, -1.9], "S11": [-1.82, 2.33, -3.5], "Mo38": [-0.17, -4.08, -1.97], "S19": [2.98, -0.44, -3.45], "S3": [-3.32, -0.44, -3.44], "Mo35": [1.43, 4.17, -1.98], "Mo23": [-1.77, 4.16, -1.96], "S40": [1.43, -3.15, -3.48], "S28": [-1.77, -3.14, -3.5], "Mo29": [4.57, -1.32, -1.89], "Mo1": [-4.9, -1.34, -1.89], "Mo45": [2.99, -4.08, -1.93], "Mo26": [-3.33, -4.08, -1.95]}}, "other_routes_in_r²SCAN": ["Its top lies 0.09 eV over the given one's."], "run_times": ["r²SCAN relaxation in our DFT code (198 atoms): 98 s on 16 vCPUs (AMD EPYC).", "r²SCAN single point with a search for lower states in our DFT code, 8 runs (197 to 199 atoms): 454 to 2,494 s each on 16 vCPUs (AMD EPYC, AMD EPYC 9755, AMD EPYC 9R45, Intel Xeon 6975P-C, Intel Xeon Platinum 8375C, Intel Xeon Platinum 8488C).", "sketches of the reaction's routes from a model of springs: 2 s on 2 vCPUs (AMD EPYC).", "searches for saddles and their ends with a learned potential, and not DFT (199 atoms): 53 s on one shared H100.", "r²SCAN single point in our DFT code, 2 runs (199 atoms): 97 to 115 s each on 16 vCPUs (Intel Xeon).", "r²SCAN relaxation of a reaction's end in our DFT code, 5 runs (197 to 199 atoms): 134 to 232 s each on 16 vCPUs (AMD EPYC, AMD EPYC 9755, Intel Xeon).", "r²SCAN elastic band in our DFT code, 2 runs (199 atoms): 903 to 998 s each on 16 vCPUs (AMD EPYC).", "HSE06 relaxation in our DFT code (198 atoms): 648 s on 16 vCPUs (AMD EPYC).", "HSE06 single point with a search for lower states in our DFT code (198 atoms): 58 s on one H200.", "HSE06 relaxation of a reaction's end in our DFT code, 3 runs (197 to 199 atoms): 737 to 1,604 s each on 16 vCPUs (Intel Xeon, Intel Xeon 6975P-C, Intel Xeon Platinum 8375C).", "HSE06 elastic band in our DFT code (199 atoms): 7,034 s on 32 vCPUs (AMD EPYC 9755).", "HSE06 single point with a search for lower states in our DFT code, 7 runs (197 to 199 atoms): 1,232 to 8,590 s each on 32 vCPUs (AMD EPYC, Intel Xeon).", "HISS single point with a search for lower states in our DFT code, 7 runs (197 to 199 atoms): 1,677 to 14,748 s each on 32 vCPUs (AMD EPYC, Intel Xeon).", "HISS single point with a search for lower states in our DFT code (198 atoms): 92 s on one H100.", "RPBE single point with a search for lower states in our DFT code, 8 runs (197 to 199 atoms): 147 to 854 s each on 16 vCPUs (AMD EPYC, AMD EPYC 9R45, Intel Xeon, Intel Xeon 6975P-C).", "r²SCAN displacements of hydrogen in our DFT code, 3 runs (199 atoms): 466 to 974 s each on 16 vCPUs (AMD EPYC, Intel Xeon)."]}